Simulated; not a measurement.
{"formula": "Al2SbAs", "space_group": "P-4m2", "property": "a dopant's or impurity's charge states, levels and formation energy", "of": {"defect": "Sr on Al's site"}, "series": ["Guests on Al's site in Al2SbAs (P-4m2)", "Sr on Al's site in different crystals"], "results": {"r²SCAN+rVV10": {"method": {"name": "r²SCAN+rVV10 supercell at one k-point, searched from several starting structures in PBEsol, corrected for its size, and set against HSE06's band edges, with the energies of the states that are stable or nearly so from a larger supercell of 96 atoms at four k-points", "program": "VASP 6.6.1 for the supercells and the alignment of the band edges, and our DFT code for the host's permittivities, gap in HSE06 and competing phases, with our own scripts for the search, the relaxations and the size correction", "known_error": "As it's run here, 23 levels of single acceptors were 0.20 eV from measured ones on average, or 48% of their mean depth, and mostly too deep. It gave no value for 1 more, which may be the harder ones. The tests of the method as it's run here weren't blind: the calculation, and our rules for which values count, were refined after results on those cases had been seen, though nothing was fitted to them. With earlier builds and no larger supercell, a blind test missed our pass mark on 15 acceptors, whose depths were 0.20 eV from measured ones on average (75% of the mean depth), and mostly too large. Formation energies were checked only for 8 interstitial 3d metals in Si, and were 0.43 eV (16%) from measured ones on average, and mostly too low.", "formation_energies": "They are VASP's, all shifted by under 0.01 eV, which is our DFT code's difference from it on single points at a charge of −1, each with its own elements. That is because VASP's PAW files here are lighter."}, "values": {"host_band_gap_in_HSE06_eV": 1.33, "stable_charges": [1, 0, -1], "transition_levels": [{"charges": "+1/0", "above_valence_band_eV": 0.16, "below_conduction_band_eV": 1.17}, {"charges": "0/-1", "above_valence_band_eV": 0.52, "below_conduction_band_eV": 0.82}], "formation_energy_with_fermi_level_at_valence_band_top_eV": {"+1": 2.51, "0": 2.68, "-1": 3.19}, "formation_energy_with_fermi_level_in_mid_gap_eV": 2.53, "growth_for_these_energies": {"favours_the_defect": "most", "chemical_potentials_from_elements_at_0_K_eV": {"Sr": -2.3, "Al": -0.42}, "in_equilibrium_with": ["the phases into which the crystal would decompose, in its place", "solid AlSb from the Materials Project", "solid Sr₂Sb₃ from the Materials Project", "solid Sr₅Al₂Sb₆ from the Materials Project"]}, "unpaired_electrons": {"+1": 0, "0": 1, "-1": 0}}, "bader_charges": {"method": "Bader's partition of r²SCAN+rVV10's density in our DFT code, on VASP's structures and spins, in units of e. They are usually much smaller than formal charges.", "by_the_cell's_charge": {"+1": {"guest": 1.42, "atom_that_it_replaces": 1.99, "nearest_neighbours": [{"element": "Sb", "count": 2, "mean_charge": -1.62, "in_the_perfect_crystal": -1.91}, {"element": "As", "count": 2, "mean_charge": -2.02, "in_the_perfect_crystal": -2.06}]}, "0": {"guest": 1.41, "atom_that_it_replaces": 1.99, "nearest_neighbours": [{"element": "Al", "count": 1, "mean_charge": 1.96, "in_the_perfect_crystal": 1.98}, {"element": "Sb", "count": 2, "mean_charge": -1.62, "in_the_perfect_crystal": -1.91}, {"element": "As", "count": 2, "mean_charge": -2.04, "in_the_perfect_crystal": -2.06}]}, "−1": {"guest": 1.39, "atom_that_it_replaces": 1.99, "nearest_neighbours": [{"element": "Sb", "count": 2, "mean_charge": -1.88, "in_the_perfect_crystal": -1.91}, {"element": "As", "count": 2, "mean_charge": -2.09, "in_the_perfect_crystal": -2.06}]}}}, "second_code": {"method": "Our DFT code repeated the stable states in r²SCAN+rVV10 as single points on VASP's structures and spins, with its own PAW files and its own energies of the elements. It then searched each for a lower electronic state, with the spin free and the atoms held. The structures, the band edges, any change in a larger supercell and any hydrogen-like estimate are taken from the first calculation, so those aren't checked.", "levels_above_valence_band": {"(+1/0)": {"VASP_eV": 0.16, "dft_eV": 0.18, "difference_as_percent_of_the_gap": 1.0}, "(0/−1)": {"VASP_eV": 0.52, "dft_eV": 0.5, "difference_as_percent_of_the_gap": -1.0}}, "formation_energy_from_the_elements_in_mid_gap": {"VASP_eV": 0.64, "dft_eV": 0.64, "difference_as_percent": 0.3}, "search_by_charge": {"+1": "It found no state more than 0.05 eV lower.", "0": "It found no state more than 0.05 eV lower.", "−1": "It found no state more than 0.05 eV lower."}}}, "HSE06": {"method": {"name": "HSE06 supercell at one k-point, with the atoms relaxed from where r²SCAN+rVV10 left them after a search in PBEsol, and corrected for its size, with r²SCAN+rVV10's changes of energy in a larger supercell of 96 atoms at four k-points", "program": "Our DFT code, after the semilocal runs in VASP 6.6.1, with our own scripts for the search, the relaxations and the size correction", "known_error": "As it's run here, 22 levels of single acceptors were 0.12 eV from measured ones on average, or 29% of their mean depth. It gave no value for 2 more, which may be the harder ones. The tests of the method as it's run here weren't blind: the calculation, and our rules for which values count, were refined after results on those cases had been seen, though nothing was fitted to them."}, "values": {"host_band_gap_eV": 1.34, "stable_charges": [1, 0, -1], "transition_levels": [{"charges": "+1/0", "above_valence_band_eV": 0.19, "below_conduction_band_eV": 1.15}, {"charges": "0/-1", "above_valence_band_eV": 0.4, "below_conduction_band_eV": 0.94}]}}, "DD-RSH-CAM": {"method": {"name": "DD-RSH-CAM supercell at one k-point, with the atoms relaxed from where r²SCAN+rVV10 left them after a search in PBEsol, and corrected for its size, with r²SCAN+rVV10's changes of energy in a larger supercell of 96 atoms at four k-points", "program": "Our DFT code, after the semilocal runs in VASP 6.6.1, with our own scripts for the search, the relaxations and the size correction", "known_error": "As it's run here, 20 levels of single acceptors were 0.53 eV from measured ones on average, or 122% of their mean depth, and mostly too deep. We count that as a miss. It gave no value for 4 more, which may be the harder ones. The tests of the method as it's run here weren't blind: the calculation, and our rules for which values count, were refined after results on those cases had been seen, though nothing was fitted to them."}, "values": {"host_band_gap_eV": 1.42, "stable_charges": [1, 0, -1], "transition_levels": [{"charges": "+1/0", "above_valence_band_eV": 0.23, "below_conduction_band_eV": 1.2}, {"charges": "0/-1", "above_valence_band_eV": 0.48, "below_conduction_band_eV": 0.94}], "capture_of_a_carrier": {"doubt": "In r²SCAN+rVV10 a larger supercell with four k-points makes the relaxation energy 70% lower. If the defect's level is nearly degenerate, those four can hide a real Jahn–Teller distortion, and that cell's value may itself be too low. Neither cell's value is known to be right. This capture's own is the first cell's, so it and the distance, Huang–Rhys factor, barrier and emission that go with it can't be trusted. The zero-phonon line doesn't depend on it.", "charge_before": 0, "captures": "electron", "zero_phonon_line_eV": 0.94, "relaxation_energy_eV": 0.23, "mean_phonon_energy_meV": 30, "huang_rhys_factor": null, "classical_barrier_to_nonradiative_capture_eV": null, "emission_peak_if_radiative_eV": null, "emission_width_at_300_K_eV": null}}}}, "formation_energy_from_the_elements_in_mid_gap": {"about": "The guest comes from its element at 0 K, and any atom that it replaces returns to its own, so no compound limits their chemical potentials. The Fermi level is in the middle of HSE06's gap, and each method has its own lowest charge there. The elements have r²SCAN's structures and magnetic orders in each method, but for weak moments and moves worth under 0.05 eV, and any change that r²SCAN found in a larger supercell is added in each. Unless it's noted otherwise, the r²SCAN and rev-vdW-DF2 values are VASP's, shifted by our DFT code's difference from it on single points in r²SCAN. The HSE06 value comes from the same code and supercells as its levels, with no dispersion forces. The rev-vdW-DF2 value comes from single points in VASP on r²SCAN's structures and spins, at each charge within 0.5 eV of the lowest in r²SCAN. HSE06's and rev-vdW-DF2's formation energies haven't been checked against measurements.", "r²SCAN+rVV10": {"program": "VASP, shifted towards our DFT code", "charge": -1, "energy_eV": 0.64}, "HSE06": {"program": "our DFT code", "charge": -1, "energy_eV": 0.86, "by_charge_with_fermi_level_at_valence_band_top_eV": {"+1": 0.94, "0": 1.13, "−1": 1.53}}, "rev-vdW-DF2": {"program": "VASP, shifted towards our DFT code", "charge": -1, "energy_eV": 0.83}, "agreement": {"on_the_sign": "they agree", "spread_eV": 0.22, "spread_as_percent_of_the_mean_size": 28}}, "explaining_quantities": {"about": "These are for the first supercell, and the charges that came out stable, except those whose energy is only an estimate. Each functional relaxes from the last one's structure, and stops once it's predicted to gain under 8 meV more (16 in r²SCAN, after its first step), so distances may be a few hundredths of an Å off its own minimum, or still the last one's. One k-point can split bonds that should be equal, by as much as 6% for a soft centre in a narrow gap, and so a splitting of that size doesn't show a real distortion. A guest's move off its site may be false too. Orbitals are Kohn–Sham ones at the supercell's one k-point, which misses the band edges, and count from that functional's own valence-band top with no correction for the cell's charge, so they aren't transition levels. The nearest atoms needn't all be bonded.", "host_band_edges_on_r²SCAN+rVV10's_structure_with_the_mean_potentials_aligned": {"r²SCAN+rVV10": {"valence_band_top_eV": 0.0, "conduction_band_bottom_eV": 1.02}, "HSE06": {"valence_band_top_eV": -0.25, "conduction_band_bottom_eV": 1.08}}, "host_static_permittivity_in_r²SCAN_principal_values": [11.1, 11.1, 11.2], "r²SCAN+rVV10": {"moments_and_shares": "within VASP's atomic spheres", "nearest_atoms_of_the_replaced_atom_Å": {"As": [2.49, 2.5], "Sb": [2.63, 2.63]}, "by_charge": {"+1": {"nearest_atoms_Å": {"As": [2.96, 3.01], "Sb": [3.05, 3.07]}, "guest_off_its_site_Å": 0.72, "largest_move_of_a_host_atom_Å": 1.06, "the_cell's_moment_μB": 0, "highest_filled_orbital": {"eV": -0.22, "percent_on_the_guest": 8}, "lowest_empty_orbital": {"eV": 0.56, "percent_on_the_guest": 8}}, "0": {"nearest_atoms_Å": {"As": [2.87, 2.92], "Sb": [3.23, 3.25], "Al": [3.47]}, "guest_off_its_site_Å": 0.99, "largest_move_of_a_host_atom_Å": 1.11, "the_cell's_moment_μB": 1, "moment_on_the_guest_μB": 0.03, "highest_filled_orbital": {"eV": 0.06, "percent_on_the_guest": 5}, "lowest_empty_orbital": {"eV": 0.38, "percent_on_the_guest": 7}}, "-1": {"nearest_atoms_Å": {"As": [2.88, 2.89], "Sb": [3.12, 3.12]}, "guest_off_its_site_Å": 0.71, "largest_move_of_a_host_atom_Å": 0.77, "the_cell's_moment_μB": 0, "highest_filled_orbital": {"eV": 0.17, "percent_on_the_guest": 9}, "lowest_empty_orbital": {"eV": 1.52, "percent_on_the_guest": 6}}}}, "HSE06": {"moments_and_shares": "Hirshfeld's and Voronoi's, in our DFT code", "nearest_atoms_of_the_replaced_atom_Å": {"As": [2.5, 2.5], "Sb": [2.62, 2.62]}, "by_charge": {"+1": {"nearest_atoms_Å": {"As": [2.95, 2.97], "Sb": [3.06, 3.12]}, "guest_off_its_site_Å": 0.65, "largest_move_of_a_host_atom_Å": 1.12, "the_cell's_moment_μB": 0, "highest_filled_orbital": {"eV": -0.21, "percent_on_the_guest": 7}, "lowest_empty_orbital": {"eV": 1.06, "percent_on_the_guest": 6}}, "0": {"nearest_atoms_Å": {"As": [2.86, 2.9], "Sb": [3.21, 3.22], "Al": [3.56]}, "guest_off_its_site_Å": 0.88, "largest_move_of_a_host_atom_Å": 0.99, "the_cell's_moment_μB": 1, "moment_on_the_guest_μB": 0.06, "highest_filled_orbital": {"eV": 0.03, "percent_on_the_guest": 4}, "lowest_empty_orbital": {"eV": 0.62, "percent_on_the_guest": 6}}, "-1": {"nearest_atoms_Å": {"As": [2.89, 2.89], "Sb": [3.07, 3.07]}, "guest_off_its_site_Å": 0.65, "largest_move_of_a_host_atom_Å": 0.76, "the_cell's_moment_μB": 0, "highest_filled_orbital": {"eV": 0.08, "percent_on_the_guest": 6}, "lowest_empty_orbital": {"eV": 1.87, "percent_on_the_guest": 3}}}}, "DD-RSH-CAM": {"moments_and_shares": "Hirshfeld's and Voronoi's, in our DFT code", "nearest_atoms_of_the_replaced_atom_Å": {"As": [2.5, 2.5], "Sb": [2.62, 2.62]}, "by_charge": {"+1": {"nearest_atoms_Å": {"As": [2.95, 2.99], "Sb": [3.07, 3.11]}, "guest_off_its_site_Å": 0.69, "largest_move_of_a_host_atom_Å": 1.11, "the_cell's_moment_μB": 0, "highest_filled_orbital": {"eV": -0.2, "percent_on_the_guest": 7}, "lowest_empty_orbital": {"eV": 1.08, "percent_on_the_guest": 6}}, "0": {"nearest_atoms_Å": {"As": [2.87, 2.91], "Sb": [3.2, 3.21], "Al": [3.56]}, "guest_off_its_site_Å": 0.88, "largest_move_of_a_host_atom_Å": 1.0, "the_cell's_moment_μB": 1, "moment_on_the_guest_μB": 0.06, "highest_filled_orbital": {"eV": 0.04, "percent_on_the_guest": 4}, "lowest_empty_orbital": {"eV": 0.73, "percent_on_the_guest": 6}}, "-1": {"nearest_atoms_Å": {"As": [2.89, 2.89], "Sb": [3.07, 3.07]}, "guest_off_its_site_Å": 0.66, "largest_move_of_a_host_atom_Å": 0.76, "the_cell's_moment_μB": 0, "highest_filled_orbital": {"eV": 0.09, "percent_on_the_guest": 6}, "lowest_empty_orbital": {"eV": 1.94, "percent_on_the_guest": 3}}}}}, "structure": {"host": {"relaxed_in": "r²SCAN+rVV10", "relaxed_by": "our DFT code", "cell": {"a": 4.179, "c": 5.918}, "sites": [["Al", "2g", 0, 0.5, 0.2691], ["Sb", "1a", 0, 0, 0], ["As", "1c", 0.5, 0.5, 0.5]], "starting_structure": "an ordered model of a disordered alloy, made by putting other elements into a structure from the Materials Project or the Crystallography Open Database and relaxing it with the learned potential PET-OMat"}, "defect_in_r²SCAN+rVV10": {"supercell_vectors_Å": [[-4.179, -8.358, -5.918], [4.179, -8.358, 5.918], [-8.358, 4.179, 5.918]], "the_16_nearest_atoms_from_the_guest_by_charge_Å": {"+1": [["As", 2.13, -0.33, 2.03], ["As", -2.27, -0.33, 1.96], ["Sb", -0.12, -2.83, -1.12], ["Sb", -0.14, 2.76, -1.35], ["Al", 2.05, 1.91, -2.66], ["Al", -2.32, 1.9, -2.62], ["Al", -0.17, 3.87, 0.98], ["Al", 1.98, -2.46, -2.59], ["Al", -2.23, -2.45, -2.54], ["Al", 4.14, -0.34, 0.69], ["Al", 2.02, 1.7, 3.37], ["As", 1.9, -0.29, -3.86], ["Al", -4.31, -0.35, 0.65], ["Al", -2.26, 1.68, 3.35], ["As", -2.15, -0.31, -3.84], ["Sb", 4.0, 1.76, -0.91]], "0": [["As", -2.82, -0.13, 0.48], ["As", 2.72, -0.12, 1.06], ["Sb", -0.26, 1.89, -2.61], ["Sb", -0.29, -2.02, -2.53], ["Al", 1.99, 2.04, 1.98], ["Al", 1.97, -2.28, 1.94], ["Al", -2.57, 1.94, 1.77], ["Al", -2.52, -2.2, 1.76], ["Sb", -0.33, 1.94, 3.27], ["Sb", -0.31, -2.18, 3.27], ["Al", -0.27, 3.91, -0.83], ["Al", 4.09, -0.09, -0.9], ["Al", -0.17, -4.11, -0.85], ["As", 1.81, 4.01, 0.51], ["As", 1.9, -4.28, 0.51], ["As", -2.45, 4.02, 0.38]], "-1": [["As", -2.74, -0.02, 0.9], ["As", 2.69, 0.0, 1.06], ["Sb", -0.05, 2.05, -2.35], ["Sb", -0.07, -2.06, -2.34], ["Al", 2.18, 2.11, 2.14], ["Al", -2.32, 2.09, 2.03], ["Al", 2.21, -2.12, 2.12], ["Al", -2.28, -2.13, 2.04], ["Sb", -0.08, 2.05, 3.51], ["Sb", -0.06, -2.07, 3.52], ["Al", -0.06, 4.07, -0.71], ["Al", 0.05, -4.09, -0.7], ["Al", 4.31, 0.03, -0.67], ["Al", -4.46, -0.03, -0.76], ["As", 1.99, 4.11, 0.69], ["As", 2.09, -4.15, 0.7]]}}}, "notes": {"on all the methods": ["Charges from +1 to −1 were calculated, in a supercell of 48 atoms whose images lie 11.1 Å apart. There, at one mean-value k-point, away from Γ, VASP relaxed 54 defect structures with PBEsol, and then, with r²SCAN+rVV10, the best at each charge that the defect held. A relaxation stops, often at its first step in the second functional, once it is predicted to gain under 4 meV more in the first or 8 meV in the second (16 after its first step), and that gain is counted. One that runs out of steps may have up to 50 meV left. The size correction (after Kumagai and Oba) uses a static permittivity of 11.1 to 11.2 by axis. Of the structures in PBEsol, 36 began from random distortions, at charges of +1, 0 and −1. Where PBEsol left other forms near the best there, the lowest few were relaxed in r²SCAN+rVV10 too. Last, three in PBEsol began from the best structure of a nearby charge. That stage found no clearly lower state that is counted. Since the first supercell's size can decide between close structures, eight more of them, at charges of +1, 0 and −1, were relaxed in r²SCAN+rVV10 in a larger one too. For the charge +1 such a structure lies 0.24 eV (18% of HSE06's gap) below the earlier choice there, and about level with it in the first supercell. It takes that one's place in both cells. A structure that was replaced didn't go on to the hybrids, in which it could be the lower.", "This Sr has no valence electron left to give once the defect's charge is −1, so at +1 the further holes are on the host's atoms.", "Only the nearest neighbours are listed, so longer bonds may be left out.", "Every value leaves out spin–orbit coupling, which in r²SCAN+rVV10 narrows the host's gap by 0.17 eV (17%).", "The host was relaxed with its symmetry kept. On a coarser k-mesh that both codes took, VASP's gap with the supercell's PAW files differs from our DFT code's in HSE06 by +0.025 eV (+1.9%), and in DD-RSH-CAM by +0.101 eV (+7.2%). The conduction-band bottom is set by our DFT code's gap, so depths below it from VASP's cells would change by as much against VASP's own.", "DD-RSH-CAM's share of exact exchange comes from the electronic permittivity in r²SCAN, and wasn't made self-consistent. Fitted to the screening in the random-phase approximation on r²SCAN's bands, its inverse range is 1.17 Å⁻¹.", "The search can still miss a lower structure. In 91 settled defects of a random sample, twelve further random starting structures at each charge that they held lowered the least energy at some Fermi level by over 0.1 eV in 11, in r²SCAN's first supercell. The median of those falls was 0.4 eV (17% of the gap), and the largest 1.9 eV. Counting unstable charges too, 27 of 424 states fell by over 0.1 eV. This record's values include no such further random structures.", "To scale any error here, 0.1 eV is 7.5% of this crystal's gap in HSE06. The tests and other runs of ours that the methods' notes cite mostly used earlier builds of the programs."], "on r²SCAN+rVV10": ["Aligned by the mean electrostatic potential, HSE06's valence-band top lies 0.25 eV below r²SCAN+rVV10's, and its conduction-band bottom 0.06 eV above r²SCAN+rVV10's, whose gap is 1.02 eV with the supercell's settings. Unless it is said below, a deep level stays put while those edges move, so its depth changes by that edge's shift.", "With r²SCAN+rVV10, VASP also relaxed the states that are stable or nearly so in a larger supercell, of 96 atoms whose images lie 14.5 Å apart, and corrected them likewise. That changed their energies by +0.16 eV at +1, +0.12 eV at 0, +0.24 eV at 0 with the hole trapped and +0.08 eV at −1. In that cell they and the perfect crystal were last relaxed with four k-points in place of one, which by itself changed their energies by up to 0.10 eV, except that a state with a trapped or a widely spread carrier kept one, and takes that change from a state without it. The results include those changes, while the structures and the relaxation that follows a capture are the first cell's. Any other charge takes the change of the nearest one that was repeated without a trapped carrier, or of that one's earlier structure where the larger cell chose another. Counting from the valence-band top, and with the structures that the larger cell chose, the first cell alone gave (+1/0) at 0.21 eV; (0/−1) at 0.56 eV.", "At a charge of −1, it has 2 As at 2.89 Å and 2 Sb at 3.12 Å, where Al had 2 As at 2.50 Å and 2 Sb at 2.63 Å, and lies 0.7 Å off the site, and 2 As atoms have moved 0.6 to 0.8 Å away from the defect's site. At a charge of 0, with one unpaired electron and 58% of the atoms' spin on two Sb, it has 2 As at 2.87 to 2.92 Å, 2 Sb at 3.24 Å and 1 Al at 3.47 Å, where Al had 2 As at 2.50 Å and 2 Sb at 2.63 Å, and lies 1.0 Å off the site, and one As atom has moved 1.1 Å away from the defect's site. At a charge of +1, it has 2 As at 2.96 to 3.01 Å and 2 Sb at 3.05 to 3.07 Å, where Al had 2 As at 2.50 Å and 2 Sb at 2.63 Å, and lies 0.7 Å off the site, and one Sb atom has moved 1.1 Å away from the defect's site, and two Sb have formed a bond of 3.07 Å.", "These energies put the crystal 37 meV per atom above its competing phases of other formulas, so it is taken as level with them, which narrows the chemical potentials' range or fixes them.", "At a charge of 0 the defect can capture an electron from the conduction-band bottom, which frees 0.82 eV. The atoms then move, by 5.5 amu^½ Å in mass-weighted distance, and give 0.30 eV to phonons. Of that relaxation, 0.04 eV is the correction for the cell's size, mostly for the ions' polarisation beyond it. The motion and its forces are only those within the cell. By the forces that set off that motion, the phonons' mean energy is 26 meV. Any error in HSE06's gap passes into these energies. In our tests of an earlier version of this method in GaN, emission peaks were 0.15 to 0.9 eV too low, or 4 to 26% of its gap. In r²SCAN+rVV10 a larger supercell with four k-points makes the relaxation energy 70% lower. If the defect's level is nearly degenerate, those four can hide a real Jahn–Teller distortion, and that cell's value may itself be too low. Neither cell's value is known to be right. This capture's own is the first cell's, so it and the distance, Huang–Rhys factor, barrier and emission that go with it can't be trusted. The zero-phonon line doesn't depend on it.", "The supercell's shape and volume were held, and the strain around this Sr reaches its images, so the formation energies may be too high or too low.", "The level (+1/0) lies inside r²SCAN's own valence band, and would leave the gap if it moved with that edge to HSE06's.", "The chemical potentials rest on energies at 0 K in r²SCAN+rVV10, by our DFT code, of the elements, the host and any competing phases, each relaxed within its symmetry and searched for lower magnetic states in small cells. Those phases were picked from lists of known and predicted crystals by earlier calculations and learned potentials' estimates, so one may have been missed. Unmeasured cells that seem to be only the host with a little of the guest weren't counted."], "on HSE06": ["Our DFT code then relaxed the perfect cell and four of the defect's structures in HSE06, on the same lattice but without dispersion forces. The perfect cell's atoms moved by up to 0.01 Å, which gained 0.01 eV, and the defect's structures were given the same moves beforehand. The valence-band top and the gap of 1.34 eV are HSE06's by our DFT code for the crystal's own cell, whose atoms were relaxed likewise, but on a k-mesh and with its symmetry kept. That widened the gap by 0.01 eV.", "At each structure's end our DFT code searched for a lower electronic state, with the net spin free. The atoms were held in that search, so it can miss a state that is lower only once they have moved. For the states that count it found none more than 0.03 eV lower.", "With r²SCAN+rVV10, VASP also relaxed the states that are stable or nearly so in a larger supercell, of 96 atoms whose images lie 14.5 Å apart, and corrected them likewise. That changed their energies by +0.16 eV at +1, +0.12 eV at 0 and +0.08 eV at −1. In that cell they and the perfect crystal were last relaxed with four k-points in place of one, which by itself changed their energies by up to 0.10 eV, except that a state with a trapped or a widely spread carrier kept one, and takes that change from a state without it. HSE06 wasn't run in that cell, and its energies at those charges are given the same changes. Any other charge takes the change of the nearest one that was repeated without a trapped carrier, or of that one's earlier structure where the larger cell chose another. Where its own hole is spread and not trapped, that state takes the change of the one without it.", "As the Fermi level rises through the gap, the defect's charge goes from +1 to 0, then −1. (+1/0) lies 0.19 eV above the valence-band top and 1.15 eV below the conduction-band bottom. (0/−1) lies 0.40 eV above the valence-band top and 0.94 eV below the conduction-band bottom.", "Counting from the valence-band top, the study from r²SCAN+rVV10's energies, in HSE06's gap of 1.33 eV on r²SCAN's structure, has (+1/0) at 0.16 eV; (0/−1) at 0.52 eV.", "At a charge of −1, it has 2 As at 2.89 Å and 2 Sb at 3.07 Å, where Al had 2 As at 2.50 Å and 2 Sb at 2.62 Å, and lies 0.7 Å off the site, and 2 As atoms have moved 0.6 to 0.8 Å away from the defect's site. At a charge of 0, with one unpaired electron and 56% of the atoms' spin on two Sb, it has 2 As at 2.86 to 2.90 Å and 2 Sb at 3.21 Å, where Al had 2 As at 2.50 Å and 2 Sb at 2.62 Å, and lies 0.9 Å off the site, and one As atom has moved 1.0 Å away from the defect's site. At a charge of +1, it has 2 As at 2.96 Å and 2 Sb at 3.06 to 3.12 Å, where Al had 2 As at 2.50 Å and 2 Sb at 2.62 Å, and lies 0.6 Å off the site, and one Sb atom has moved 1.1 Å away from the defect's site, and two Sb have formed a bond of 2.94 Å.", "The defect's own relaxation in HSE06 gained 0.06 eV at +1, 0.01 eV at 0 and 0.01 eV at −1.", "At a charge of 0 the defect can capture an electron from the conduction-band bottom, which frees 0.94 eV. The atoms then move, by 3.9 amu^½ Å in mass-weighted distance, and give 0.25 eV to phonons. Of that relaxation, 0.04 eV is the correction for the cell's size, mostly for the ions' polarisation beyond it. The motion and its forces are only those within the cell. By the forces that set off that motion, the phonons' mean energy is 30 meV. Any error in HSE06's gap passes into these energies. This hybrid's light, as it's calculated here, wasn't checked against measurement. In r²SCAN+rVV10 a larger supercell with four k-points makes the relaxation energy 70% lower. If the defect's level is nearly degenerate, those four can hide a real Jahn–Teller distortion, and that cell's value may itself be too low. Neither cell's value is known to be right. This capture's own is the first cell's, so it and the distance, Huang–Rhys factor, barrier and emission that go with it can't be trusted. The zero-phonon line doesn't depend on it.", "The charge 0 is stable by only 0.11 eV, which is within this method's error, so it may not be stable at all.", "The search can miss holes that are trapped on separate anions, and the hybrid was given a further start for them only where its notes say so, on one choice of atoms. So a state with several holes may lie lower than any here, by some tenths of an eV or more, which would move or add levels on the valence band's side."], "on DD-RSH-CAM": ["Our DFT code then relaxed the perfect cell and four of the defect's structures in DD-RSH-CAM, on the same lattice but without dispersion forces. The perfect cell's atoms moved by up to 0.01 Å, which gained 0.00 eV, and the defect's structures were given the same moves beforehand. The valence-band top and the gap of 1.42 eV are DD-RSH-CAM's by our DFT code for the crystal's own cell, whose atoms were relaxed likewise, but on a k-mesh and with its symmetry kept. That widened the gap by 0.01 eV. DD-RSH-CAM's share of exact exchange falls from 100% at short range to 11% at long range, which is the inverse of the crystal's electronic permittivity, and is half way between at 0.4 Å.", "At each structure's end our DFT code searched for a lower electronic state, with the net spin free. The atoms were held in that search, so it can miss a state that is lower only once they have moved. For the states that count it found none more than 0.03 eV lower.", "With r²SCAN+rVV10, VASP also relaxed the states that are stable or nearly so in a larger supercell, of 96 atoms whose images lie 14.5 Å apart, and corrected them likewise. That changed their energies by +0.16 eV at +1, +0.12 eV at 0 and +0.08 eV at −1. In that cell they and the perfect crystal were last relaxed with four k-points in place of one, which by itself changed their energies by up to 0.10 eV, except that a state with a trapped or a widely spread carrier kept one, and takes that change from a state without it. DD-RSH-CAM wasn't run in that cell, and its energies at those charges are given the same changes. Any other charge takes the change of the nearest one that was repeated without a trapped carrier, or of that one's earlier structure where the larger cell chose another. Where its own hole is spread and not trapped, that state takes the change of the one without it.", "As the Fermi level rises through the gap, the defect's charge goes from +1 to 0, then −1. (+1/0) lies 0.23 eV above the valence-band top and 1.20 eV below the conduction-band bottom. (0/−1) lies 0.48 eV above the valence-band top and 0.94 eV below the conduction-band bottom.", "Counting from the valence-band top, the study from r²SCAN+rVV10's energies, in HSE06's gap of 1.3 eV, has (+1/0) at 0.16 eV; (0/−1) at 0.52 eV. That puts (+1/0) 1.17 eV and (0/−1) 0.82 eV below HSE06's conduction-band bottom.", "At a charge of −1, it has 2 As at 2.89 Å and 2 Sb at 3.07 Å, where Al had 2 As at 2.50 Å and 2 Sb at 2.62 Å, and lies 0.7 Å off the site, and 2 As atoms have moved 0.6 to 0.8 Å away from the defect's site. At a charge of 0, with one unpaired electron and 56% of the atoms' spin on two Sb, it has 2 As at 2.87 to 2.91 Å and 2 Sb at 3.21 Å, where Al had 2 As at 2.50 Å and 2 Sb at 2.62 Å, and lies 0.9 Å off the site, and one As atom has moved 1.0 Å away from the defect's site. At a charge of +1, it has 2 As at 2.95 to 2.99 Å and 2 Sb at 3.07 to 3.11 Å, where Al had 2 As at 2.50 Å and 2 Sb at 2.62 Å, and lies 0.7 Å off the site, and one Sb atom has moved 1.1 Å away from the defect's site, and two Sb have formed a bond of 3.01 Å.", "The defect's own relaxation in DD-RSH-CAM gained 0.03 eV at +1, 0.01 eV at 0 and 0.01 eV at −1.", "At a charge of 0 the defect can capture an electron from the conduction-band bottom, which frees 0.94 eV. The atoms then move, by 3.9 amu^½ Å in mass-weighted distance, and give 0.23 eV to phonons. Of that relaxation, 0.03 eV is the correction for the cell's size, mostly for the ions' polarisation beyond it. The motion and its forces are only those within the cell. By the forces that set off that motion, the phonons' mean energy is 30 meV. Any error in DD-RSH-CAM's gap passes into these energies. This hybrid's light, as it's calculated here, wasn't checked against measurement. In r²SCAN+rVV10 a larger supercell with four k-points makes the relaxation energy 70% lower. If the defect's level is nearly degenerate, those four can hide a real Jahn–Teller distortion, and that cell's value may itself be too low. Neither cell's value is known to be right. This capture's own is the first cell's, so it and the distance, Huang–Rhys factor, barrier and emission that go with it can't be trusted. The zero-phonon line doesn't depend on it."]}, "run_times": ["HSE06 single point, with a search for lower states, in our DFT code, 2 runs (48 atoms): 62 to 80 s each on 8 vCPUs (AMD EPYC, Intel Xeon).", "HSE06 relaxation, with a search for lower states, in our DFT code, 5 runs (48 atoms): 55 to 215 s each on 8 vCPUs (AMD EPYC, Intel Xeon).", "HSE06 band edges of the host in our DFT code (4 atoms): 5 s on 16 vCPUs (AMD EPYC).", "HSE06 relaxation of the host's own cell in our DFT code (4 atoms): 9 s on 8 vCPUs (AMD EPYC).", "HSE06 band edges of the host in our DFT code (4 atoms): 7 s on 8 vCPUs (AMD EPYC).", "DD-RSH-CAM single point, with a search for lower states, in our DFT code, 2 runs (48 atoms): 116 to 190 s each on 8 vCPUs (AMD EPYC, Intel Xeon).", "DD-RSH-CAM relaxation, with a search for lower states, in our DFT code, 5 runs (48 atoms): 111 to 882 s each on 8 vCPUs (AMD EPYC, Intel Xeon).", "DD-RSH-CAM band edges of the host in our DFT code (4 atoms): 6 s on 16 vCPUs (AMD EPYC).", "DD-RSH-CAM relaxation of the host's own cell in our DFT code (4 atoms): 16 s on 8 vCPUs (Intel Xeon).", "DD-RSH-CAM band edges of the host in our DFT code (4 atoms): 11 s on 8 vCPUs (AMD EPYC).", "HSE06 single point of a reference in our DFT code, 2 runs (1 atoms): 11 to 14 s each on 8 vCPUs (AMD EPYC, Intel Xeon).", "r²SCAN+rVV10 single point, with a search for lower states, in our DFT code, 4 runs (48 atoms): 30 to 73 s each on 8 vCPUs (AMD EPYC, Intel Xeon).", "r²SCAN+rVV10 single point of a reference in our DFT code, 2 runs (1 atoms): 4 to 6 s each on 8 vCPUs (AMD EPYC, Intel Xeon)."]}